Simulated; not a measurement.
{"formula": "CuAu2", "space_group": "I4/mmm", "property": "optical response and colour of a metal", "method": {"name": "r²SCAN", "program": "dft", "known_error": "In our tests on 21 metals, its reflectance near 633 nm missed the measured one by 4 percentage points in the median, but by 19 to 28 in copper, TiN and AuAl₂, and in an earlier test by 38 in VN."}, "notes": ["The spectrum is that of independent particles, without local fields or spin–orbit coupling. The free electrons' damping isn't calculated, but taken as 0.1 eV. The transitions between bands are smeared by 0.1 eV, and their lifetimes, which would smooth peaks and dips, are left out.", "A reflectance is a flat surface's at normal incidence, and the colour is that of its mirror reflection in daylight. They and ε are means over polarisations. The film is free-standing and has that mean ε, and the sunlight is AM1.5G. The sphere is far smaller than the wavelength, and a value for a range is a mean over photon energy.", "r²SCAN puts the filled d bands of Cu and Au too high, so any transitions from them begin too low, in a true metal by some tenths of an eV.", "The lowest plasmon is taken as the first energy at which ε₁ rises through zero with an ε₂ under 2, or under 5 if that zero is sharp."], "values": {"unscreened_plasma_energy_of_free_electrons_eV": 8.47, "least_unscreened_plasma_energy_over_polarisations_eV": 8.22, "polarisation_of_plasmon_and_onset": "none, as they are those of the mean ε", "lowest_plasmon_eV": null, "interband_onset_eV": null, "reflectance_percent": {"450 nm": 49, "550 nm": 60, "633 nm": 69, "650 nm": 73}, "permittivity_at_633_nm": {"ε1": -8.7, "ε2": 6.9}, "interband_ε2": {"0.5 eV": 38, "0.75 eV": 16, "1 eV": 6.5, "1.25 eV": 3.4, "1.5 eV": 1.9, "2 eV": 6.4, "3 eV": 7.6, "5 eV": 4.9}, "plasmonic_quality_−ε1/ε2_at_633_nm": 1.3, "colour_CIELAB": {"L*": 82, "a*": 3, "b*": 11, "C*": 11}, "sunlight_absorbed_by_an_opaque_piece_percent": 22, "daylight_through_a_10_nm_film_percent": 44, "width_of_hyperbolic_range_eV": 0.0, "absorption_of_a_small_sphere_in_water_um2_per_um3": {"400 to 700 nm": 30, "700 to 1350 nm": 1.4}, "mean_interband_ε2_from_800_to_2500_nm": 11}, "structure": {"cell": {"a": 2.853, "c": 11.478}, "sites": [["Cu", "2a", 0, 0, 0], ["Au", "4e", 0, 0, 0.3457]], "relaxed_in": "r²SCAN", "starting_structure": "a calculated one from the Alexandria database"}, "ground_state": {"method": "r²SCAN", "program": "dft", "energy_above_hull_meV_per_atom": 0, "magnetic_order": "none"}, "notes_on_the_results": {"notes": ["The free electrons' plasma energy is 8.47 eV (8.6 across c and 8.2 along c). The mean ε₁ first rises through zero at 5.31 eV, but with an ε₂ of 4.7 that is too damped to count as a plasmon. With such a loss a zero counts only if its width is under a fifth of its energy, and this one's width is more than that energy. The mean ε has no plasmon up to 23 eV.", "Up to 8 eV, the mean ε₂ of the transitions between bands has a local peak of 7.7 at 3.3 eV. It is already over 1 at 0.3 eV, the lowest energy that is looked at, so no onset is given.", "At 633 nm, depending on the polarisation, it reflects 70% across c and 67% along c, a contrast of 3 points.", "The absorption of a small sphere of it in water has no strong, clear peak between 0.5 and 5 eV, but rises to 78 μm² per μm³ by 5 eV. The sphere's plasmon needs ε₁ near −3.5 and a small ε₂.", "From 5.54 eV to 6.53 eV, ε₁ is negative for one polarisation and positive for another, and that is the widest of several such stretches. But to count as hyperbolic it has to be larger in size than ε₂ in both, and no such range is 0.05 eV wide. Within that stretch it comes nearest at 5.79 eV, where ε is −0.24 + 5.0i across c and 0.22 + 4.7i along c.", "The remaining notes are on the crystal's structure and ground state.", "The crystal's relaxation began in space group Immm with 3 atoms in the primitive cell, and ended within 0.03 Å of the higher symmetry of space group I4/mmm."]}, "run_times": {"this_property": ["r²SCAN single point with independent-particle optics (3 atoms, 1,600 k-points, 45 bands, k·p interpolation between the k-points): 52 s on 4 vCPUs (Intel Xeon)."]}}